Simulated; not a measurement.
{"formula": "HfGeSe", "space_group": "P4/nmm", "property": "phonon-limited electrical resistivity", "method": {"name": "Harmonic phonons and their coupling to the electrons by linear response in PBEsol, with spin–orbit coupling, and then the Boltzmann equation, whose result our own script scales to the converged plasma energy", "program": "dft", "known_error": "In our tests on 16 heavy metals it gave 0.6 to 1.3 times the measured resistivities, and typically 0.85 times."}, "notes": ["The mesh of phonons stands for a supercell 11 Å wide. The electrons' smearing of 0.4 eV, with which the phonons were calculated, can hide a weak charge-density wave. For the sums over the Fermi surface, the phonons and their coupling were interpolated onto a much denser mesh.", "The resistivity that is given without an axis is the inverse of the conductivity's mean over directions, the mean free path is a mean too, and the plasma energy a root mean square.", "In our tests on 19 superconductors, which were without spin–orbit coupling, λ in PBEsol missed the value inferred from experiment by a factor of 1.4 on average.", "It's in PBEsol since we don't run r²SCAN's linear response with spin–orbit coupling."], "caution": "Some of these results are doubtful; see the notes after them.", "values": {"resistivity_300K_microohm_cm": 26, "resistivity_by_axis_300K_microohm_cm": {"a": 19, "c": 90}, "resistivity_rise_300K_percent_per_K": 0.37, "resistivity_77K_microohm_cm": 3.7, "resistivity_of_8nm_wire_along_best_of_three_axes_300K_microohm_cm": 69, "current_weighted_mean_free_path_300K_nm": 19, "drude_lifetime_300K_fs": 31, "electronic_thermal_conductivity_by_wiedemann_franz_300K_W_per_m_K": 28, "plasma_energy_eV": 2.5, "plasma_energy_by_axis_eV": {"a": 2.9, "c": 1.2}, "root_mean_square_fermi_speed_1e6_m_per_s": 0.57, "states_of_both_spins_at_fermi_level_per_eV_per_atom": 0.13, "electron_phonon_coupling_lambda": 0.14, "transport_electron_phonon_coupling": 0.15, "phonon_energy_below_which_half_of_the_transport_coupling_lies_meV": 20, "phonon_energy_below_which_half_of_the_resistivity_at_77K_lies_meV": 16}, "structure": {"origin_choice": 2, "cell": {"a": 3.705, "c": 8.227}, "sites": [["Hf", "2c", 0.25, 0.25, 0.2604], ["Ge", "2a", 0.75, 0.25, 0], ["Se", "2c", 0.25, 0.25, 0.621]], "relaxed_in": "r²SCAN", "starting_structure": "a measured one from the Crystallography Open Database"}, "ground_state": {"method": "r²SCAN", "program": "dft", "energy_above_hull_meV_per_atom": 0, "magnetic_order": "none"}, "notes_on_the_results": {"notes": ["The ground state is a semimetal, whose bands overlap by under 0.5 eV, so the values depend strongly on where the functional puts the bands' edges. Two such crystals that we compared with measurements got only about a third of their measured resistivities.", "The values aren't for the structure given, but for the one to which it relaxes again in PBEsol without spin–orbit coupling, where its volume is 2.7% smaller.", "In μΩ cm, the resistivity is 1207 times the transport coupling, λ_tr, over the square of the plasma energy in eV, times 0.95 for how fully 300 K excites the phonons, and times 0.91 for the rest: the current favours the states that scatter least, and the bands change within kT of the Fermi level. The rise with temperature and the value at 77 K are by Ziman's formula, which at 77 K lay 10 to 80% above the full Boltzmann equation in our tests.", "The wire is a square one along a, the best of three directions at right angles, whose walls scatter every electron diffusely. Wires in other directions may differ: in our two tests on cubic metals, they gave up to 7% more in NiAl, and about twice as much in ReO₃.", "The mean free path isn't scaled to the converged plasma energy, and its convergence with the mesh for the Fermi surface wasn't checked. With an eighth of the points on the mesh for the Fermi surface, the resistivity comes out 1% lower, and the wire's differs by 1%. The density of states on the mesh for the Fermi surface is 4% above the converged one, so λ is probably about as much too high. The figure that is given for the states at the Fermi level is the converged one, and not the mesh's. The phonons' own mesh wasn't refined. At q = (0.5, 0, 0), q = (0.5, 0, 0.5), q = (0.5, 0.5, 0) and q = (0.5, 0.5, 0.5) in the reciprocal axes of the cell that is given, where a distortion would double the primitive cell, the phonons are merely interpolated, so an instability there could be missed."]}, "run_times": {"this_property": ["PBEsol single point, 2 runs (6 atoms): 5 s (72 k-points) and 16 s (768 k-points) on 4 vCPUs (Intel Xeon).", "PBEsol relaxation (6 atoms, 384 k-points, 6 steps): 25 s on 4 vCPUs (Intel Xeon).", "PBEsol+SOC DFPT electron–phonon coupling with its ground state, Boltzmann resistivity and Eliashberg equations (6 atoms, 486 k-points, 18-point q-mesh, 9,216-point fine k- and q-mesh): 48 min on 60 vCPUs (Intel Xeon).", "Together these used 49 vCPU-hours."]}}